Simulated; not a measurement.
{"film": "amorphous InGaZnO₄ of low density (5.24 g/cm³)", "defect": "one added H", "method": "Plane-wave PAW DFT in VASP 6.6.1, with the potentials In_d, Ga_d_GW, Zn, O and H, at 450 eV, in a periodic amorphous cell of about 72 metal atoms, made self-consistent at the one k-point (¼, ¼, ¼). Each run begins with a rough one in PBEsol, which in a charged cell gives a BRMIX warning, as it starts from neutral atoms. Every run is a single point at a structure that r²SCAN relaxed in our DFT code, in a cell that a learned potential had quenched. A defect's structure is a minimum from a search about one site. It needn't be the lowest there, nor its charge the stable one. The cell has one defect for about 100 O, and a uniform background cancels any charge. Its O are matched to the perfect film's by the least movement, which also names any vacant site, and a distance from the defect is from the nearest of that site and its H. r²SCAN and LAK are meta-GGAs, and HSE06 is a screened hybrid. A shift is a core electron's binding energy, as XPS sees it, less its element's mean in the perfect cell. An initial-state shift has no hole, and is that of the depth of r²SCAN's 1s level, for the metals too. A shift with the hole comes from the cost in total energy of taking an electron from one atom's O 1s, In 3d, Ga 2p or Zn 2p shell and out of the cell, while the valence electrons relax, without spin, and the atoms and the other core electrons are held. That cost less the 1s level's depth is set against its mean over eight O, or two atoms of that metal, drawn at random from the perfect cell, and the difference is added to the initial-state shift. A defect's cell is aligned with the perfect one on the levels of the half of the atoms that lie furthest from the defect. The atoms described are any hydroxyl's O, the nearest metal to any H on metal and, where electrons are trapped, the nearby metal or pair of metals whose spheres gain most s electrons in r²SCAN. Beside an H, those must also match the metals that hold the electrons in our DFT code. If that leaves no O or no metal, the most changed one is added, which is that within 4 Å whose 1s level the defect moves most, up or down. In, Ga and Zn count as bonded to O within 2.65, 2.35 and 2.5 Å, and to H within 2.45, 2.2 and 2.25, and H to O within 1.3.", "film's_making": "The film is modelled by 8 cubic, periodic and stoichiometric cells of 168 atoms, with no surface and no hydrogen of their own. A learned potential cooled each from a melt, at 10 K/ps from 1,900 to 700 K, in a swollen box that it then released, which left it less dense, with wider voids. r²SCAN relaxed the cells to zero pressure, though a cube keeps a shear stress of about 1 GPa, and aged them: it put a vacancy (neutral, and +2) or a proton at each O, or a hydride beside each metal atom, relaxed, undid that and relaxed again, and kept any form that was over 0.04 eV lower with no O–O or metal–metal bond. A wider search can still find lower ones. A sputtered or ALD film isn't made so, and its structure may differ.", "known_errors": "An initial-state shift can have the wrong sign beside a defect: in our first 450 or so defects, r²SCAN's hole added 0.4 to 1.0 eV at a hydroxyl, and took 0.3 to 1.0 eV from a metal with trapped electrons, 0.2 ± 0.1 from a hydride's metal and 0.1 ± 0.2 from an O beside a vacancy. Beside a charged defect that was alone, with no free carriers, the shifts would be roughly 0.2 eV higher for each positive charge and lower for each negative one, which can be 100% of them, and that isn't added. The few drawn atoms leave the zero of the shifts with a hole unsure by about 0.04 eV, or 8% of a shift of 0.5 eV. In five defects' cells, a cutoff of 600 eV or four k-points moved r²SCAN's shifts by at most 0.01 eV, or 2% of their mean size. Between gases, such shifts were within about 5% of those of PySCF with all electrons, though each metal had only two or three gases. No larger cell was tried, and no second code has repeated a film.", "lab_check": "Against hydroxyls' measured O 1s shifts in eight crystalline hydroxides and oxyhydroxides, r²SCAN's were 14% (0.16 eV) off on average, mostly too small, which passes our bar of 25%. LAK's and HSE06's were 12% off. In amorphous InGaZnO₄, ZnGa₂O₄ and ZnAl₂O₄, seven separations of O 1s from a metal's line, less the same in that metal's own oxide, were 92% (0.23 eV) off in r²SCAN, which misses that bar, though the sources themselves scatter by 0.1 to 0.3 eV. The shifts of metal–metal bonds in GaSe and InSe had the right sign and were 33% too small, but are too few for a test. No shift at a vacancy or a hydride was checked.", "series": "XPS shifts: added H atoms in amorphous InGaZnO₄ of low density (5.24 g/cm³)", "cell": {"name": "cell 2, site 87", "atoms_with_no_defect": "In24 Ga24 Zn24 O96", "side_Å": 13.11, "film's_density_g/cm³": 5.24}, "charge": "−1", "hydrogen_is": "a hydroxyl", "atoms_within_4_Å_of_the_defect_or_described_below,_by_their_numbers_in_this_cell,_xyz_in_Å": "H 168: 0.00 0.00 0.00; O 87: -0.40 0.42 -0.78; O 102: 0.22 0.43 2.32; In 0: -1.31 2.23 0.06; Zn 63: -1.84 -0.53 -1.76; O 137: 1.23 -2.13 -1.19; O 165: 1.52 2.39 -0.12; O 105: -0.91 -2.26 1.53; Ga 24: 1.22 1.97 -1.93; Ga 39: 0.59 -2.92 0.44; Ga 28: -0.79 -1.01 2.84; O 93: 2.73 0.74 -1.55; Ga 37: 2.60 -1.07 -1.61; O 129: 1.95 -2.15 1.57; In 1: -3.32 0.35 0.84; O 141: 0.26 1.07 -3.33; O 103: -3.15 -1.43 -0.60; Ga 34: 1.95 0.78 2.85; O 109: 3.23 0.32 1.58; Ga 33: 3.28 1.65 0.16; O 123: -0.54 3.20 -1.74; Zn 51: -2.25 -2.93 0.28; O 128: -0.70 3.19 1.81; O 89: -1.23 -1.63 -3.24; O 134: -0.71 -3.74 -0.73; Zn 64: -0.96 1.73 3.35; O 133: -2.28 0.22 3.15; O 81: -2.88 1.05 -2.46", "about_this_form": ["Its H is bonded as at charge +1, and metals nearby trap the two further electrons. Except in Ga-rich films with no In, such forms nearly always lie over their site's form at +1 in HSE06, even with the Fermi level at the conduction edge."], "atoms": [{"line": "O 1s of atom 87", "is": "a hydroxyl's O", "neighbours_(and_how_many_O_each_metal_has)": "Zn at 1.99 Å (4 O), In at 2.19 Å (4 O); H at 0.968 Å", "from_the_defect_Å": 0.97, "in_the_perfect_film": "Zn at 2.00 Å (5 O), In at 2.04 Å (5 O), In at 2.05 Å (5 O)", "moved_from_there_Å": 1.61, "initial-state_shift_in_r²SCAN_eV": 0.28, "of_which_the_change_from_the_perfect_film_eV": 0.75, "shift_with_the_hole_eV": {"r²SCAN": 0.71, "LAK": 0.82, "HSE06": 0.66}}, {"line": "In 3d of atom 1", "is": "a metal with a share of the trapped electrons", "neighbours": "O at 2.15, 2.29, 2.31 and 2.54 Å; nearest metal In at 2.86 Å", "from_the_defect_Å": 3.44, "in_the_perfect_film": "O at 2.05, 2.13, 2.16, 2.19 and 2.30 Å; nearest metal Zn at 2.99 Å", "moved_from_there_Å": 0.49, "s_electrons_gained_in_r²SCAN": 0.23, "initial-state_shift_in_r²SCAN_eV": 0.4, "of_which_the_change_from_the_perfect_film_eV": 0.25, "shift_with_the_hole_eV": {"r²SCAN": -0.22, "LAK": -0.17, "HSE06": -0.29}}, {"line": "In 3d of atom 0", "is": "a metal with a share of the trapped electrons", "neighbours": "O at 2.09, 2.18, 2.19 and 2.19 Å; nearest metal In at 2.86 Å", "from_the_defect_Å": 2.59, "in_the_perfect_film": "O at 2.04, 2.08, 2.13, 2.19 and 2.28 Å; nearest metal Ga at 3.04 Å", "moved_from_there_Å": 0.45, "s_electrons_gained_in_r²SCAN": 0.05, "initial-state_shift_in_r²SCAN_eV": 0.09, "of_which_the_change_from_the_perfect_film_eV": 0.33, "shift_with_the_hole_eV": {"r²SCAN": -0.37, "LAK": -0.4, "HSE06": -0.45}}], "other_atoms_within_4_Å": {"columns": "the atom (and its neighbours), its distance from the defect in Å, its initial-state shift in r²SCAN, and the change in that from the perfect film, in eV", "rows": ["O 102 (Ga2Zn) 2.37 -0.21 0.06", "Zn 63 (4 O, was 5 O) 2.60 -0.16 0.29", "O 137 (InGa2) 2.73 -0.08 -0.05", "O 165 (Ga2Zn, was InGa2Zn) 2.83 -0.74 -0.54", "O 105 (Ga2Zn) 2.88 0.07 0.05", "Ga 24 (5 O, was 4 O) 3.01 -0.20 -0.21", "Ga 39 (5 O) 3.01 -0.49 0.07", "Ga 28 (4 O) 3.12 -0.04 0.04", "O 93 (Ga3) 3.22 -0.16 -0.41", "Ga 37 (4 O) 3.24 -0.12 -0.12", "O 129 (Ga2Zn) 3.30 -0.51 0.10", "O 141 (InGa2Zn, was InGaZn2) 3.51 -0.56 -0.12", "O 103 (In2Zn2) 3.51 -0.04 0.27", "Ga 34 (4 O) 3.54 -0.23 0.01", "O 109 (Ga3) 3.61 0.41 -0.06", "Ga 33 (5 O) 3.67 -0.30 -0.39", "O 123 (In3Ga, was In3) 3.69 -0.20 0.12", "Zn 51 (4 O) 3.70 -0.25 0.14", "O 128 (In2Zn2) 3.73 -0.13 -0.03", "O 89 (InGaZn2) 3.83 -0.09 0.18", "O 134 (InGaZn) 3.88 -0.79 0.01", "Zn 64 (5 O, was 4 O) 3.89 0.03 -0.06", "O 133 (InGa2Zn, was Ga2Zn) 3.90 0.32 0.03", "O 81 (In2Zn2) 3.93 -0.02 0.27"]}, "initial-state_shifts_in_r²SCAN_of_the_cell's_95_O_other_than_a_hydroxyl's": {"mean_change_from_the_perfect_film_of_the_15_within_4_Å_eV": -0.01, "greatest_eV": {"here": 0.77, "at_the_same_sites_in_the_perfect_film": 0.97}, "number_over_+0.8_eV": {"here": 0, "at_the_same_sites_in_the_perfect_film": 1}}, "rough_addition_to_the_shifts_beside_the_defect_if_it_were_alone,_with_no_background_or_free_carriers,_as_a_point_charge_in_the_film's_calculated_static_permittivity_eV": -0.26, "mean_seconds_for_one_hole_on_16_vCPUs,_with_the_last_two_starting_from_r²SCAN's_orbitals": {"the start in PBEsol": 230, "r²SCAN": 411, "LAK": 532, "HSE06": 2260}, "run_times": ["r²SCAN ground state, with core levels and field gradients, in VASP, 2 runs (168 to 169 atoms): 532 to 1,088 s each on 16 vCPUs (AMD EPYC, Intel Xeon).", "single points with a core hole in r²SCAN, then LAK, then HSE06, in VASP, 3 runs (169 atoms): 2,908 to 4,089 s each on 16 vCPUs (Intel Xeon).", "LAK ground state, with core levels and field gradients, in VASP (169 atoms): 1,233 s on 16 vCPUs (AMD EPYC).", "HSE06 ground state, with core levels and field gradients, in VASP (169 atoms): 4,558 s on 16 vCPUs (AMD EPYC)."]}